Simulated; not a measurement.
{"formula": "SnSbTe4", "space_group": "C2/m", "property": "plasma frequency and Fermi velocity", "method": {"name": "r²SCAN+rVV10", "program": "The DFT code and BoltzTraP2 26.3.1", "known_error": "In our tests on 28 metals, its plasma frequencies missed the measured ones by 13% in the median and were mostly too high, most of all in the magnets Fe and FeSn, at 1.7 and 2.6 times the measured."}, "notes": ["BoltzTraP2 interpolated the bands from 828 irreducible k-points. The sums over the Fermi surface are at 300 K, without spin–orbit coupling. The plasma frequency is Drude's, unscreened. All electrons are taken to have one mean free path λ, which isn't calculated. Correlations that make electrons heavier are left out."], "values": {"plasma_frequency_eV": 5.6, "rms_fermi_velocity_1e5_m_per_s": 8.61, "resistivity_times_mean_free_path_1e-16_ohm_m2": 14.2, "lowest_plasma_frequency_eV": 2.51, "highest_plasma_frequency_eV": 6.84, "resistivity_times_mean_free_path_along_best_axis_1e-16_ohm_m2": 9.99, "resistivity_times_mean_free_path_along_worst_axis_1e-16_ohm_m2": 51.1}, "structure": {"cell": {"a": 13.318, "b": 4.318, "c": 7.209, "beta": 115.37}, "sites": [["Sn", "2a", 0, 0, 0], ["Sb", "2d", 0, 0.5, 0.5], ["Te", "4i", 0.1518, 0, 0.4685], ["Te", "4i", 0.3539, 0, 0.038]], "relaxed_in": "r²SCAN+rVV10", "starting_structure": "a calculated one from the Alexandria database"}, "ground_state": {"method": "r²SCAN+rVV10", "program": "dft", "energy_above_hull_meV_per_atom": 59, "magnetic_order": "none"}, "notes_on_the_results": {"notes": ["The plasma frequency is 6.84 eV at 3° from a, 6.41 along b and 2.51 at 3° from the normal to the ab plane, with a root mean square of 5.60. On their own k-mesh, these sums have 0.51 states per eV and atom at the Fermi level.", "The resistivity times λ is 9.99 × 10⁻¹⁶ Ω m² at 2° from a, 10.9 along b and 51.1 at 2° from the normal to the ab plane, with a harmonic mean of 14.2."]}, "run_times": {"this_property": ["r²SCAN+rVV10 single point with band energies, 5 runs (6 atoms, 270 k-points): from 7 s (bands at 137 k-points) to 17 s (bands at 828 k-points) on 16 vCPUs (AMD EPYC), summing to 59 s.", "BoltzTraP2, band interpolation and Boltzmann transport, 3 runs (6 atoms): from 8 s (4 bands, 137 irreducible k-points) to 11 s (5 bands, 828 irreducible k-points) on 4 vCPUs (AMD EPYC), summing to 30 s.", "Together these used 18 vCPU-minutes."]}}